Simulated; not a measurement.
{"formula": "Dy6FeSb2", "space_group": "P-62m", "property": "orbital make-up of the electronic states", "method": {"name": "r²SCAN+rVV10, with Löwdin's projections of the states", "program": "our DFT code", "known_error": "In our tests on 61 crystals, our DFT code and VASP agreed within 0.05 eV on a centre and 1 point on a share nine times in ten, but another choice of orbitals often changes a share by 10 to 60% of itself, and typically moves a centre by 0.1 eV, or by 0.3 for an early metal's d and 0.7 for a metal's p."}, "notes": ["Our DFT code projects the states on free atoms' orbitals, made orthogonal by Löwdin's method, and our own script averages over energy, so counts and shares are approximate.", "A shell's centre is the mean energy of the middle 80% of its filled states, over all its element's atoms, and its marks are the means around their 10% and 90% points. Its count includes its share of the bonds, so a formally empty shell has one too.", "Energies are from the Fermi level, and states are counted down to −12 eV, or −17 for Dy 5d, Sb 5s and Sb 5p. A shell may have gaps between its marks, so its centre is a mean and needn't be a level. Weight in a distant band can pull a mark far out, and the centre too.", "Densities of states are of both spins, and are converged to about 5%, except beside narrow peaks and in dips. Those at the Fermi level are averaged over about 0.1 eV, so beside a steep edge they take in its tail.", "The rest of the states lies in shells that aren't named, such as most elements' outer s, or in no orbital, as between the atoms. Most metals' empty p shells aren't projected on, so their neighbours' counts and shares take in part of that weight.", "The d shell of Dy is wide enough to take in part of the neighbours' states, so its weight in the filled states and at the Fermi level can be too high.", "These states are calculated without spin–orbit coupling, which would split Sb 5p.", "The remaining notes are on the crystal's structure and ground state.", "Dy is calculated as trivalent, with its 4f electrons held in the core, so their moment and levels are left out. Its PAW file is pslibrary's, regenerated with an added f projector that was set by agreement with VASP.", "r²SCAN puts the magnetic metals Cr, Fe and Co too low in energy beside many of their compounds, so one that has been made can seem unstable, most of all where that element is among its competing phases.", "The ground state's values with spin–orbit coupling are our DFT code's without it, plus the changes that VASP finds in r²SCAN, since our DFT code can't add it with our PAW files that hold 4f electrons in the core.", "r²SCAN+rVV10 can give a metal moments that are too large, or that the real one lacks, and can choose the wrong order."], "caution": "The crystal's structure or ground state is in some doubt; see the notes after the results.", "values": {"filled_shells": {"Dy 5d": {"electrons_per_atom": 2.2, "centre_eV": -1.72, "lower_mark_eV": -4.7, "upper_mark_eV": -0.3}, "Fe 3d": {"electrons_per_atom": 6.7, "centre_eV": -2.57, "lower_mark_eV": -3.3, "upper_mark_eV": -0.9}, "Sb 5s": {"electrons_per_atom": 1.5, "centre_eV": -9.84, "lower_mark_eV": -10.3, "upper_mark_eV": -8.4}, "Sb 5p": {"electrons_per_atom": 3.8, "centre_eV": -3.1, "lower_mark_eV": -4.4, "upper_mark_eV": -1.4}}, "states_at_the_fermi_level_per_eV_per_atom": 0.76, "mean_states_per_eV_per_atom_in_ranges_from_the_fermi_level": {"−1.5 to 0 eV": 0.86, "−0.3 to 0 eV": 0.6, "0 to 0.3 eV": 0.9, "0 to 1.5 eV": 0.86}, "shares_at_the_fermi_level_percent": {"Dy 5d": 79, "Fe 3d": 7, "Sb 5p": 4, "the rest": 10}, "states_at_the_fermi_level_per_eV_per_atom_of_its_element": {"Dy 5d": 0.91, "Fe 3d": 0.47, "Sb 5s": 0.011, "Sb 5p": 0.13}}, "structure": {"cell": {"a": 8.176, "c": 4.123}, "sites": [["Dy", "3f", 0.4035, 0, 0], ["Dy", "3g", 0.7623, 0, 0.5], ["Fe", "1a", 0, 0, 0], ["Sb", "2d", "1/3", "2/3", 0.5]], "relaxed_in": "r²SCAN+rVV10", "starting_structure": "a measured one from the Crystallography Open Database"}, "ground_state": {"method": "r²SCAN+rVV10", "program": "our DFT code", "energy_above_hull_meV_per_atom": 20, "magnetic_order_without_4f_moments": "ferrimagnetic", "kind_of_order_is_decided_in_this_method": false}, "notes_on_the_results": {"notes": ["Within 1.5 eV of the Fermi level the density of states, per eV and atom and averaged over about 0.1 eV, is highest (1.20) at +0.70 eV. It stays above half of that from −0.13 to +1.23 eV. Within 1.5 eV of the Fermi level it is lowest (0.43) at +1.40 eV.", "The remaining notes are on the crystal's structure and ground state.", "The magnetic order is undecided, since the lowest states are too close to rank with confidence.", "Its lanthanide's own metal may have a lower magnetic order or stacking than we have counted, which could raise the energy above the hull slightly."]}, "run_times": {"this_property": ["Our DFT code, r²SCAN+rVV10 single point with density of states (9 atoms, 225 k-points, 1,600-point k-mesh for the density of states, spin-polarised): 90 s on 16 vCPUs (AMD EPYC)."]}}